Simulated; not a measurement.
{"formula": "Sn5TeSe4", "space_group": "C2/m", "property": "surface energy and work function", "of": {"face": "(3 1 -2)", "termination": "Sn5TeSe4, with Sn5TeSe4 at 3.03 Å beneath it as cut"}, "method": {"name": "r²SCAN+rVV10 on a slab", "program": "dft", "known_error": "In our r²SCAN tests, work functions were 0.2 eV too low on average and up to 0.7 (37 faces of 16 crystals), and five elements' mean surface energies within 21% of measurement; compounds' are untested."}, "notes": ["The surface stress is rough: in our test on one face of a metal, it went from 0.8 to 1.9 N/m with the mesh and the thickness.", "The cut breaks 8.7 Sn–Se (2.97 to 3.03 Å) and 2.2 Sn–Te (3.13 Å) bonds per nm², for the two new faces together.", "The slab is bare and stoichiometric. A learned potential (PET-OMat) chose its cut and starting positions, from which r²SCAN+rVV10 relaxed it, with its middle held. A reconstruction may have been missed, and no other thickness was tried.", "The values leave out spin–orbit coupling.", "The remaining notes are on the crystal's structure and ground state.", "The ground state's two gaps alone don't show whether spin–orbit coupling has inverted the bands."], "caution": "Some of these results are doubtful; see the notes after them.", "values": {"surface_energy_J_per_m2": 0.32, "work_function_eV": null, "tensile_surface_stress_averaged_over_directions_N_per_m": -0.4, "outer_atoms_move_out_from_slab_middle_A": {"Sn": -0.19, "Se": -0.21, "Te": -0.04}}, "structure": {"cell": {"a": 14.183, "b": 4.281, "c": 10.487, "beta": 119.41}, "sites": [["Sn", "2a", 0, 0, 0], ["Sn", "4i", 0.2036, 0, 0.8088], ["Sn", "4i", 0.3947, 0, 0.6088], ["Te", "2c", 0, 0, 0.5], ["Se", "4i", 0.2032, 0, 0.2926], ["Se", "4i", 0.4067, 0, 0.1067]], "relaxed_in": "r²SCAN+rVV10", "starting_structure": "a calculated one from the Alexandria database", "slab": {"atoms": 40, "thickness_A": 12.1, "surface_cell": {"a": 9.57, "b": 9.58, "gamma": 90.0}}}, "ground_state": {"method": "r²SCAN+rVV10", "program": "dft", "energy_above_hull_meV_per_atom": 40, "magnetic_order": "none"}, "notes_on_the_results": {"notes": ["The crystal has next to no gap, but the slab has one of 0.75 eV, and its Fermi level is taken at the middle of that. So its levels are unreliable, and aren't given as values.", "The atoms of so soft a crystal can stay where the learned potential left them, with forces under the limit, so the outer atoms' moves are unsure.", "The remaining notes are on the crystal's structure and ground state.", "The ground state's bands, in r²SCAN+rVV10, touch or overlap only slightly, and that functional can close a real gap."]}, "run_times": {"this_property": ["The learned potential PET-OMat, first guess at the structure, which DFT may not use (10 atoms): 6 s on 4 vCPUs (AMD EPYC).", "The learned potential PET-OMat, screening and relaxations of candidate slabs, 3 runs (at most 128 atoms): from 49 s (1 face) to 3.3 min (18 faces) on 16 vCPUs, summing to 5.0 min.", "r²SCAN+rVV10 relaxation in a fixed cell, 3 runs (cell with vacuum): from 56 s (50 atoms, 12 k-points, 7 steps) to 2.0 min (40 atoms, 16 k-points, 8 steps) on 16 vCPUs, summing to 3.9 min.", "r²SCAN+rVV10 single point, 6 runs: from 36 s (10 atoms, 858 k-points) to 2.1 min (10 atoms, 930 k-points) on 16 vCPUs, summing to 7.4 min.", "r²SCAN+rVV10 single point with band energies, 2 runs (40 atoms, cell with vacuum): 68 s (39 k-points, bands at 15 k-points) and 4.1 min (36 k-points, bands at 14 k-points) on 16 vCPUs.", "Together these used 5.8 vCPU-hours.", "These runs were for 3 cuts of its faces together."]}}